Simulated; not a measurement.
{"formula": "Li2VBr4", "space_group": "Cmmm", "property": "phonon spectrum", "method": {"name": "harmonic phonons by finite displacements in r²SCAN+U", "program": "The DFT code for the forces and phonopy 4.13 for the interpolation, with our own scripts for the force constants and sums", "known_error": "In our tests of r²SCAN on magnetic insulators, mostly with a U, the highest optical frequency at Γ, without any longitudinal shift, was typically 1% from the measured one and at worst 35% (17 crystals), and the entropy, which lacks the spins' part, up to 22% too low (4)."}, "notes": ["The force constants are from frozen waves at 9 distinct wavevectors, on a superlattice that is at least 13 Å across.", "The LO–TO splitting is from Born charges and ε∞ found by perturbation theory with PBEsol+U, on the crystal as relaxed in PBEsol+U, with a U of 2.4 eV on V, so the longitudinal modes and the highest frequency are less sure than the rest.", "The optical frequencies at Γ are without the shift of the longitudinal modes.", "The sums over the modes are given whether or not the crystal survives to each temperature, and leave out anharmonicity, thermal expansion and the spins' part.", "An instability between the calculated wavevectors could be missed, as could a weak one to a uniform strain.", "The Debye temperature is that of a Debye spectrum with the same mean frequency, and can lie far from the usual one, which rests on the sound waves.", "The dispersion's lines are in the reciprocal axes of the conventional cell, and run from Γ up to the wave that doubles the primitive cell. A point with * is interpolated, which is least sure for the lowest branches, and can make a real mode imaginary. At ζ = 0 the longitudinal modes have their shift for that direction.", "Wavevectors q are in the reciprocal axes of the conventional cell. After ≡ comes the shortest equivalent one.", "The remaining notes are on the crystal's structure and ground state.", "In our tests on five chlorides and bromides, the gap in r²SCAN with a U was up to 1.5 eV too narrow.", "r²SCAN+U can choose the wrong magnetic order, or give one to a crystal that really has none."], "caution": "The crystal's structure or ground state is in some doubt; see the notes after the results.", "structure": {"cell": {"a": 7.783, "b": 10.997, "c": 3.834}, "sites": [["Li", "4e", 0.25, 0.25, 0], ["V", "2c", 0.5, 0, 0.5], ["Br", "4g", 0.2622, 0, 0], ["Br", "4j", 0, 0.2584, 0.5]], "relaxed_in": "r²SCAN+U (U = 1 eV on V)", "starting_structure": "a calculated one, made by putting other elements into a structure from the Materials Project or the Crystallography Open Database and relaxing it with the learned potential PET-OMat"}, "values": {"has_imaginary_modes": false, "highest_frequency_cm-1": 321, "optical_frequencies_at_gamma_cm-1": [69, 73, 80, 83, 113, 118, 118, 129, 149, 164, 166, 170, 185, 198, 208, 211, 274, 317], "highest_longitudinal_frequency_at_gamma_cm-1": 321, "frequencies_at_zone_boundary_cm-1": {"q = (1/2, 1/2, 0)": [32, 33, 59, 64, 67, 84, 100, 111, 114, 118, 123, 145, 176, 177, 185, 196, 204, 210, 253, 288, 301], "q = (1, 0, 0) ≡ (0, 1, 0)": [45, 45, 53, 62, 64, 84, 97, 113, 117, 118, 125, 143, 153, 172, 182, 184, 210, 232, 237, 253, 315], "q = (0, 0, 1/2)": [67, 79, 84, 99, 102, 103, 105, 114, 114, 123, 125, 142, 160, 171, 190, 193, 203, 221, 222, 227, 303], "q = (1, 0, 1/2)": [71, 73, 78, 78, 84, 86, 115, 117, 118, 119, 131, 148, 151, 178, 188, 193, 195, 204, 209, 269, 318], "q = (1/2, 1/2, 1/2)": [74, 76, 84, 88, 92, 98, 112, 118, 120, 120, 123, 145, 169, 172, 193, 203, 205, 208, 239, 243, 258]}, "dispersion_cm-1": {"(ζ, 0, 0)": {"ζ = 0": [0, 0, 0, 69, 73, 81, 83, 113, 118, 118, 129, 149, 166, 170, 183, 185, 208, 211, 272, 280, 317], "ζ = 1/4*": [18, 21, 31, 68, 72, 83, 86, 113, 117, 120, 125, 148, 168, 172, 183, 189, 208, 211, 273, 286, 308], "ζ = 1/2*": [32, 40, 49, 65, 68, 83, 99, 113, 114, 117, 122, 145, 167, 176, 178, 202, 208, 210, 270, 279, 300], "ζ = 3/4*": [42, 53, 54, 58, 64, 84, 102, 112, 114, 115, 125, 143, 161, 174, 180, 198, 210, 222, 243, 263, 311], "ζ = 1": [45, 45, 53, 62, 64, 84, 97, 113, 117, 118, 125, 143, 153, 172, 182, 184, 210, 232, 237, 253, 315]}, "(0, ζ, 0)": {"ζ = 0": [0, 0, 0, 69, 73, 80, 83, 113, 118, 120, 129, 149, 164, 170, 185, 195, 198, 211, 272, 274, 321], "ζ = 1/4*": [14, 15, 24, 67, 72, 83, 83, 113, 113, 126, 127, 149, 163, 170, 184, 196, 198, 211, 269, 271, 320], "ζ = 1/2*": [28, 29, 44, 62, 69, 84, 90, 111, 113, 123, 129, 147, 161, 171, 183, 192, 209, 210, 255, 267, 318], "ζ = 3/4*": [39, 40, 57, 58, 64, 84, 96, 113, 114, 118, 128, 144, 156, 172, 182, 186, 210, 223, 242, 259, 316], "ζ = 1": [45, 45, 53, 62, 64, 84, 97, 113, 117, 118, 125, 143, 153, 172, 182, 184, 210, 232, 237, 253, 315]}, "(0, 0, ζ)": {"ζ = 0": [0, 0, 0, 69, 73, 80, 83, 113, 118, 118, 129, 149, 164, 166, 185, 198, 202, 208, 273, 274, 317], "ζ = 1/8*": [19, 22, 40, 72, 81, 81, 92, 117, 118, 118, 127, 148, 164, 166, 186, 198, 207, 208, 266, 279, 299], "ζ = 1/4": [41, 44, 73, 81, 87, 94, 109, 114, 119, 120, 125, 144, 165, 166, 188, 198, 205, 219, 248, 257, 292], "ζ = 3/8*": [59, 65, 92, 93, 93, 95, 112, 115, 120, 123, 123, 142, 162, 169, 189, 198, 201, 225, 227, 229, 301], "ζ = 1/2": [67, 79, 84, 99, 102, 103, 105, 114, 114, 123, 125, 142, 160, 171, 190, 193, 203, 221, 222, 227, 303]}}, "density_of_states": {"bin_width_cm-1": 20, "percent_of_modes": [0, 2, 6, 9, 12, 14, 9, 6, 7, 10, 9, 4, 3, 4, 2, 1]}, "mean_frequency_cm-1": 147, "mean_frequency_by_element_cm-1": {"Li": 207, "V": 191, "Br": 105}, "debye_temperature_of_the_mean_frequency_K": 282, "widest_gap_cm-1": 11, "branch_groups": [{"branches": 11, "range_cm-1": [0, 131], "kinetic_energy_percent": {"Br": 92}}, {"branches": 10, "range_cm-1": [142, 321], "kinetic_energy_percent": {"Li": 58, "V": 24, "Br": 19}}], "zero_point_energy_meV_per_atom": 27.3, "vibrational_free_energy_meV_per_atom": {"50 K": 27, "100 K": 22, "200 K": -1, "298 K": -34, "600 K": -180, "1000 K": -433}, "vibrational_entropy_J_per_K_mol_atoms": {"50 K": 4.8, "100 K": 14.0, "200 K": 28.0, "298 K": 37.2, "600 K": 54.2, "1000 K": 66.9}, "isochoric_heat_capacity_J_per_K_mol_atoms": {"50 K": 9.0, "100 K": 17.3, "200 K": 22.4, "298 K": 23.7, "600 K": 24.6, "1000 K": 24.8}, "isochoric_specific_heat_at_298_K_J_per_g_K": 0.432, "mean_on_site_force_constant_N_per_m": {"Li": 19, "V": 123, "Br": 60}, "rms_displacement_along_one_axis_at_298_K_Å": {"Li": 0.186, "V": 0.113, "Br": 0.124}, "rms_displacement_along_one_axis_at_0_K_Å": {"Li": 0.112, "V": 0.048, "Br": 0.049}, "rms_displacement_by_axis_at_298_K_Å": {"Li": {"a": 0.187, "b": 0.193, "c": 0.179}, "V": {"a": 0.119, "b": 0.112, "c": 0.108}, "Br": {"a": 0.127, "b": 0.124, "c": 0.121}}}, "ground_state": {"method": "r²SCAN+U", "program": "dft", "energy_above_hull_meV_per_atom": 3, "magnetic_order": "antiferromagnetic"}, "notes_on_the_results": {"notes": ["The zone's boundary is listed only where a wave doubles the cell. The softest mode there has 82% of its kinetic energy on Br and 17% on V.", "The forces are those of its calculated antiferromagnetic order at 0 K.", "The remaining notes are on the crystal's structure and ground state.", "Learned potentials relaxed some other structures of this formula and put them higher, and DFT didn't calculate them, so one may still be lower."]}, "run_times": {"this_property": ["r²SCAN+U single point (14 atoms, 4×4×4 k-mesh, spin-polarised): 41 s on 4 vCPUs (Intel Xeon).", "r²SCAN+U single point, 50 runs (spin-polarised): from 8 s (14 atoms, 4×4×4 k-mesh) to 59 s (28 atoms, 32 k-points) on 16 vCPUs, summing to 26 min.", "PBEsol+U single point, 2 runs (14 atoms, spin-polarised): 8 s (36 k-points) and 19 s (128 k-points) on 4 vCPUs (Intel Xeon).", "PBEsol+U relaxation (14 atoms, 36 k-points, spin-polarised, 5 steps): 27 s on 4 vCPUs (Intel Xeon).", "PBEsol+U single point with band energies, 2 runs (14 atoms, 128 k-points, spin-polarised): 11 s (bands at 23 k-points) and 23 s (bands at 53 k-points) on 16 vCPUs (Intel Xeon).", "PBEsol+U DFPT permittivity and Born charges with their ground state (14 atoms, 48 k-points, further k-points of its own for the field's response, spin-polarised): 21 s on 16 vCPUs (Intel Xeon).", "phonopy, phonon spectrum and thermal properties from given force constants (7 atoms): 2 s on 4 vCPUs (Intel Xeon).", "phonopy, phonon density of states from given force constants (7 atoms): 2 s on 4 vCPUs (Intel Xeon).", "phonopy, phonon dispersion from given force constants (7 atoms): 1 s on 4 vCPUs (Intel Xeon).", "Together these used 7.2 vCPU-hours."]}}